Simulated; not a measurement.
{"formula": "WMnAs2", "space_group": "Pmn2_1", "property": "relaxed structure and formation energy", "method": {"name": "r²SCAN", "program": "our DFT code", "known_error": "On magnetic metals in our tests, it missed measured formation enthalpies by 0.08 eV per atom and volumes by 2% on average. Its competing phases and elements may have used any of our builds. Put on one zero, their energies agreed within 0.13 meV per atom in nine of ten, but about one magnetic run in fifty ended in another state."}, "notes": ["A learned potential took the relaxation's first steps, and DFT finished it. No distortion of lower symmetry was looked for, except any that an order of spins or orbitals brings, so the crystal may be unstable against one.", "The values with spin–orbit coupling rest on a further run, with no atom moved and the spins started along c. All the others leave it out. In our tests on six compounds, our DFT code and VASP differed by 0.01 eV per atom on average in the coupling's effect on the formation energy.", "The hull is built from a list of measured and predicted phases of these elements, in the same method. Most of those were relaxed by a learned potential and then loosely by DFT, which in a few left the potential's cell as it was.", "In our tests the cohesive energies of 22 transition metals missed by 0.4 eV per atom on average, and a compound carries its elements' errors in proportion.", "The states at the Fermi level are averaged over about 0.1 eV.", "A label such as As1 counts that element's sites, in the structure's order.", "The formation energy is relative to bcc W, antiferromagnetic δ-Mn (lower in r²SCAN than its usual form) and black As (not its usual form).", "Our list of phases has no other structure of this formula, so none was compared.", "r²SCAN can give a metal moments that are too large, or that the real one lacks, and can choose the wrong order."], "structure": {"cell": {"a": 3.401, "b": 5.956, "c": 6.367}, "sites": [["W", "2a", 0, 0.2474, 0], ["Mn", "2a", 0, 0.747, 0.1195], ["As", "2a", 0, 0.0517, 0.3842], ["As", "2a", 0, 0.5498, 0.7332]], "relaxed_in": "r²SCAN", "before_relaxation": {"source": "a calculated one from the Open Quantum Materials Database", "space_group": "Pmn2_1", "cell": {"a": 3.39, "b": 5.902, "c": 6.375}, "sites": [["W", "2a", 0, 0.2427, 0], ["Mn", "2a", 0, 0.7489, 0.1234], ["As", "2a", 0, 0.0616, 0.3842], ["As", "2a", 0, 0.5475, 0.733]]}}, "values": {"formation_energy_eV_per_atom": -0.181, "energy_above_hull_meV_per_atom": 83, "cohesive_energy_eV_per_atom": 4.42, "band_gap_eV": 0.0, "states_at_fermi_level_per_eV_per_atom": 0.27, "unenhanced_sommerfeld_coefficient_mJ_per_K2_per_mol_of_atoms": 0.65, "density_g_per_cm3": 10.01, "volume_Å3_per_atom": 16.12, "magnetic_order": "ferromagnetic", "kind_of_order_is_decided_in_this_method": true, "net_moment_μB_per_formula_unit": 3.09, "formation_energy_with_spin_orbit_eV_per_atom": -0.169, "band_gap_with_spin_orbit_eV": 0.0, "states_at_fermi_level_with_spin_orbit_per_eV_per_atom": 0.3, "dimensions_of_bonding": 3, "is_polar": true, "nearest_neighbours_Å": {"Mn–As": 2.48, "W–As": 2.48}, "neighbours": {"W": "6 As at 2.48 to 2.71 Å, 4 Mn (2 at 2.96, 1 at 3.07 and 1 at 3.08 Å) and 2 W at 3.40 Å [WAs₆ octahedron, angles 71 to 108°]", "Mn": "6 As (1 at 2.48, 4 at 2.56 and 1 at 2.73 Å) and 4 W (2 at 2.96, 1 at 3.07 and 1 at 3.08 Å) [MnAs₆ octahedron, uneven bonds, angles 71 to 108°]", "As1": "3 Mn (1 at 2.48 and 2 at 2.56 Å) and 3 W (2 at 2.57 and 1 at 2.71 Å)", "As2": "3 W (1 at 2.48 and 2 at 2.56 Å) and 3 Mn (2 at 2.56 and 1 at 2.73 Å)"}, "shortest_distances_of_other_pairs_Å": {"Mn–Mn": 3.4}, "lowest_mixture_of_other_formulas": [{"formula": "MnAs", "space_group": "P6_3/mmc", "share_of_atoms": 0.5, "formation_energy_eV_per_atom": -0.446, "structure_is_from": "the Materials Project"}, {"formula": "W2As3", "space_group": "C2/m", "share_of_atoms": 0.417, "formation_energy_eV_per_atom": -0.098, "structure_is_from": "the Materials Project"}, {"formula": "W", "share_of_atoms": 0.083}], "energy_above_that_mixture_meV_per_atom": 83}, "notes_on_the_results": {"notes": ["Through its 6 As, W shares faces with 2 Mn, edges with 2 W and 4 Mn, and corners with 8 W (W–As–W 124 to 138°) and 4 Mn. Through its 6 As, Mn shares faces with 2 W, edges with 4 W and 2 Mn, and corners with 4 W and 8 Mn (Mn–As–Mn 124 to 138°).", "It has no gap, as the valence and conduction bands overlap, by at least 0.53 eV.", "With spin–orbit coupling it has no gap, as the valence and conduction bands, of both spins together, overlap by at least 0.50 eV. Without it there is none, as they overlap by at least 0.53 eV. The two overlaps come from different k-points, so a change in them needn't all be the coupling's."]}, "run_times": {"relaxation_and_ground_state": ["The learned potential PET-OMat, first guess at the structure, which DFT may not use (8 atoms): 14 s on 4 vCPUs (AMD EPYC).", "Our DFT code, r²SCAN single point, 9 runs (8 atoms, spin-polarised): from 20 s (72 k-points) to 37 s (504 k-points, light settings) on 4 vCPUs (AMD EPYC), summing to 4.4 min.", "Our DFT code, r²SCAN single point, 14 runs (spin-polarised): from 15 s (8 atoms, 350 k-points, light settings) to 2.2 min (32 atoms, 168 k-points) on 16 vCPUs (AMD EPYC), summing to 7.7 min.", "Our DFT code, r²SCAN relaxation, 4 runs (spin-polarised): from 23 s (8 atoms, 320 k-points, 6 steps) to 1.8 min (32 atoms, 80 k-points, 7 steps) on 16 vCPUs (AMD EPYC), summing to 3.9 min.", "Our DFT code, r²SCAN single point with band energies, 5 runs (8 atoms, 672 k-points, spin-polarised): from 14 s (bands at 20 k-points) to 43 s (bands at 446 k-points) on 16 vCPUs (AMD EPYC), summing to 2.2 min.", "Our DFT code, r²SCAN single point with density of states (8 atoms, 225 k-points, 1,800-point k-mesh for the density of states, spin-polarised): 23 s on 16 vCPUs (AMD EPYC).", "Our DFT code, r²SCAN+SOC single point with density of states (8 atoms, 225 k-points, 1,800-point k-mesh for the density of states): 67 s on 16 vCPUs (AMD EPYC).", "Our DFT code, r²SCAN+SOC single point with band energies (8 atoms, 225 k-points, bands at 23 k-points): 25 s on 16 vCPUs (AMD EPYC).", "Together these used 4.5 vCPU-hours."]}}